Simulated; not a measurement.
{"material": "amorphous SiO₂/largely crystalline HfO₂ with an oxide layer of 75% Ti and 25% Ta", "family": "dipole layers between amorphous silica and largely crystalline hafnia", "design": {"dopant": "Ti", "codopant": "Ta", "share": 25}, "added_cations_1e14_per_cm2": {"Ta": 1.81, "Ti": 5.44}, "method": "Learned potentials made this structure. NEP89 quenched the two films, and PET-MAD relaxed them, and then, with every mass set to 25 u, melted the middle of the stack at 5000 K, held it at 3200 K for 4.5 ps, cooled it to 1400 K in 9 ps and then to 100 K, and relaxed it. r²SCAN at 500 eV (PAW, Γ point, dipole correction) then relaxed it for up to 12 steps, towards 0.12 eV/Å. Atoms tagged 0 stayed where the potentials put them, and those tagged 2 moved as one body. The undoped stacks' and crystalline oxides' values were calculated beforehand in the DFT code, with the same PAW files. A threshold shift is the vacuum step of a blank, which is the same stack with a layer of HfO₂, less this stack's.", "check_against_measurements": "This method missed its check: for six elements, differences between mean shifts were 0.32 V off, where 0.25 was allowed and predicting no change gives 0.44. That supports a large change's direction, and not its size. The other quantities are unchecked. Measured with Ti alone, in other stacks: about +0.25 V for 1 nm of its oxide (Maeng et al., Applied Physics Letters 96, 082905, 2010).", "limits": "There is no silicon channel, gate metal or fixed charge, and the layer was put at the interface by hand. The potentials have no explicit long-range electrostatics. PET-MAD's energies favour large dipoles more than r²SCAN's do, so it probably exaggerates differences between layers. The slab's free faces can set its gap. The melt's height is fixed by an assumed volume for each oxide, which the added thickness mostly repeats.", "note": "This is one small glass. Its step scatters from glass to glass by 0.6 to 1.2 V, depending on the layer, so only the mean of many is a prediction. A state's shares are as the DFT code divides it among the atoms, and another division would give other shares.", "zero_of_the_shifts": "The blank only adds HfO₂ to HfO₂, which should shift nothing, yet its vacuum step lies 0.26 ± 0.05 V from that of the stack with no layer, for an unknown cause. So the zero of these shifts is unsure by about that much, and those from the blank were mostly more negative than the measured ones.", "threshold_shift_of_all_cells_V": {"mean": -0.002, "standard_error": 0.066, "cells": 128, "mean_from_the_stack_with_no_layer": 0.263}, "r2SCAN": {"vacuum_step_hafnia_less_silica_eV": -1.38, "slab_gap_eV": 3.175, "highest_filled_state_shares": {"O": 0.95, "Si": 0.0, "Hf": 0.04, "Ta": 0.0, "Ti": 0.01}, "lowest_empty_state_shares": {"O": 0.19, "Si": 0.0, "Hf": 0.02, "Ta": 0.03, "Ti": 0.75}, "threshold_shift_V": -0.205, "largest_force_left_eV_per_angstrom": 0.193, "dopants": {"Ta": {"effective_coordination_number": 5.12, "oxygen_bond_angstrom": 1.94, "share_of_its_oxygens_on_Si": 0.36, "share_of_its_oxygens_on_Hf": 0.18}, "Ti": {"effective_coordination_number": 4.64, "oxygen_bond_angstrom": 1.884, "share_of_its_oxygens_on_Si": 0.34, "share_of_its_oxygens_on_Hf": 0.55}}, "Si_O_Si_bridges": 41, "oxygens_on_one_Si": 14, "O_O_bonds": 0}, "structure_from_the_learned_potentials": {"cell_angstrom": [10.5, 10.5, 29.0], "elements": "O O Si O O O O Si O O O Si O O O Si O Si Si O O O O O O O Si O Si Si O O O Si O O Si O Si O Si O O O O Si O O Si O Si O O O O Si O O Si O O Si Si O O Si Si O Si Si O O O Hf O Hf O Hf Hf Hf Hf Hf O O O O O Hf O O O O O O O Hf O Hf O Hf O Hf O O Hf O Hf O Hf O O O Hf O O O O Hf O O O O O Hf O Hf Hf O O O Hf O Hf O O O O Hf O Hf O O O O O O O Ta O Ti O Ti O O O Ti Ti Ta O O O Ti O O O Ti O O O", "tags": "0111011001111001111101001101100101010000011001100000110001111011000011011112221212222212111212112221222111221211112221221212112112111111222221211111111111111111111111111", "positions_angstrom": [[8.967, 6.445, 8.236], [5.983, 9.076, 14.494], [9.9, 5.458, 11.848], [5.191, 6.513, 9.921], [9.405, 0.626, 8.122], [6.013, 6.631, 12.491], [9.313, 5.038, 10.397], [9.169, 3.607, 6.367], [5.308, 5.463, 5.408], [5.427, 2.764, 13.763], [8.185, 9.483, 12.316], [7.264, 9.476, 10.991], [1.726, 0.994, 11.96], [7.286, 8.563, 7.999], [1.901, 3.538, 7.649], [2.383, 2.455, 11.696], [8.015, 0.061, 10.055], [2.036, 4.293, 9.079], [9.465, 10.292, 9.431], [2.665, 9.813, 9.889], [4.008, 9.13, 7.488], [3.601, 4.721, 9.165], [6.119, 5.39, 7.841], [0.86, 5.498, 8.909], [5.749, 10.129, 11.085], [9.498, 1.57, 17.644], [3.455, 10.267, 8.484], [7.192, 4.282, 12.636], [1.494, 10.25, 10.963], [6.698, 5.622, 6.289], [3.082, 10.198, 5.327], [0.198, 0.348, 10.233], [2.336, 0.606, 7.66], [7.407, 9.13, 15.258], [7.866, 4.524, 5.942], [2.066, 3.277, 13.08], [9.377, 0.523, 6.495], [7.292, 7.122, 5.933], [1.704, 3.716, 6.046], [3.676, 7.601, 5.193], [1.979, 0.696, 6.065], [0.932, 8.98, 11.848], [3.409, 6.711, 11.727], [3.804, 6.419, 7.373], [4.608, 0.813, 9.007], [5.29, 3.07, 15.373], [6.23, 2.232, 11.148], [8.884, 2.026, 6.043], [8.414, 7.812, 8.91], [9.402, 3.874, 7.952], [4.685, 5.792, 8.564], [0.396, 0.261, 5.918], [1.818, 3.321, 10.388], [9.967, 4.067, 12.696], [2.661, 4.949, 5.483], [9.754, 5.168, 8.857], [0.123, 4.007, 5.685], [8.746, 6.385, 12.564], [5.884, 3.362, 12.304], [4.811, 4.458, 11.715], [7.577, 7.974, 10.336], [7.172, 8.71, 6.366], [7.309, 5.831, 13.121], [3.871, 1.875, 11.324], [8.358, 9.813, 5.997], [4.127, 9.036, 5.872], [3.829, 6.07, 5.79], [2.122, 2.226, 5.489], [4.851, 6.069, 11.46], [5.124, 1.106, 10.602], [5.762, 9.239, 5.7], [9.738, 8.72, 9.104], [9.112, 9.359, 18.317], [7.416, 3.011, 18.032], [3.776, 1.67, 20.19], [3.859, 9.3, 22.272], [0.357, 5.419, 23.752], [2.106, 1.464, 23.376], [3.741, 8.368, 18.0], [7.354, 4.056, 22.282], [5.717, 5.462, 19.667], [2.107, 6.716, 23.38], [9.097, 5.466, 21.801], [7.359, 7.864, 23.807], [9.095, 0.216, 21.789], [0.357, 7.862, 23.803], [3.908, 2.319, 15.928], [0.356, 4.053, 22.278], [7.451, 4.221, 20.072], [0.425, 7.762, 14.005], [5.567, 3.757, 18.424], [5.61, 8.186, 21.992], [5.653, 9.098, 18.353], [2.106, 5.465, 21.797], [1.995, 7.286, 18.235], [9.797, 7.011, 15.579], [7.354, 2.611, 23.805], [7.356, 9.302, 22.273], [9.103, 2.94, 21.989], [9.103, 5.58, 19.656], [9.106, 8.186, 21.988], [0.355, 9.301, 22.274], [7.351, 0.169, 23.747], [0.295, 4.285, 20.143], [7.467, 8.15, 18.512], [0.427, 9.528, 20.036], [9.102, 1.466, 23.375], [5.605, 2.94, 21.991], [2.092, 0.406, 19.73], [5.608, 5.468, 21.799], [7.31, 8.027, 16.462], [9.158, 4.12, 18.101], [0.382, 3.05, 18.539], [3.225, 9.092, 13.19], [3.858, 0.166, 23.746], [2.108, 2.937, 21.986], [0.357, 2.609, 23.798], [9.092, 0.352, 19.615], [5.604, 0.217, 21.787], [3.857, 7.861, 23.803], [4.539, 1.033, 17.969], [2.107, 8.187, 21.988], [7.404, 6.801, 20.006], [5.608, 6.715, 23.385], [7.366, 9.6, 20.154], [3.749, 2.95, 18.663], [5.604, 1.462, 23.375], [6.645, 2.672, 16.228], [3.848, 4.399, 20.182], [0.348, 0.169, 23.745], [5.469, 0.225, 19.623], [2.299, 9.845, 18.038], [2.194, 5.817, 19.643], [0.298, 8.279, 16.614], [3.779, 9.527, 20.096], [0.265, 1.594, 19.919], [7.353, 5.419, 23.763], [9.105, 6.717, 23.384], [3.853, 2.609, 23.805], [3.857, 4.053, 22.279], [2.104, 0.214, 21.793], [2.09, 4.304, 18.29], [3.856, 5.419, 23.754], [4.14, 6.758, 19.319], [8.642, 8.352, 14.484], [8.099, 0.026, 15.728], [7.374, 6.001, 14.744], [2.09, 7.492, 12.874], [9.247, 6.851, 17.97], [9.796, 9.078, 13.11], [7.281, 1.426, 19.219], [0.534, 3.824, 14.071], [9.985, 2.617, 15.058], [6.538, 6.042, 17.814], [0.278, 5.285, 15.118], [4.165, 8.552, 14.641], [0.243, 8.116, 18.467], [9.898, 0.915, 15.732], [1.245, 0.732, 15.981], [10.12, 0.04, 14.006], [2.058, 1.839, 18.121], [3.011, 0.766, 16.654], [3.026, 6.986, 14.393], [5.13, 4.686, 15.641], [0.824, 6.18, 11.957], [6.004, 6.224, 16.11], [0.307, 6.788, 19.901], [3.652, 9.678, 15.998], [4.608, 7.374, 16.346]]}, "structure_after_r2SCAN": {"cell_angstrom": [10.5, 10.5, 29.0], "elements": "O O Si O O O O Si O O O Si O O O Si O Si Si O O O O O O O Si O Si Si O O O Si O O Si O Si O Si O O O O Si O O Si O Si O O O O Si O O Si O O Si Si O O Si Si O Si Si O O O Hf O Hf O Hf Hf Hf Hf Hf O O O O O Hf O O O O O O O Hf O Hf O Hf O Hf O O Hf O Hf O Hf O O O Hf O O O O Hf O O O O O Hf O Hf Hf O O O Hf O Hf O O O O Hf O Hf O O O O O O O Ta O Ti O Ti O O O Ti Ti Ta O O O Ti O O O Ti O O O", "tags": "0111011001111001111101001101100101010000011001100000110001111011000011011112221212222212111212112221222111221211112221221212112112111111222221211111111111111111111111111", "positions_angstrom": [[8.967, 6.445, 8.236], [6.077, 8.856, 14.318], [9.912, 5.27, 11.799], [5.196, 6.457, 9.958], [9.405, 0.626, 8.122], [6.027, 6.385, 12.546], [9.263, 4.933, 10.361], [9.169, 3.607, 6.367], [5.308, 5.463, 5.408], [5.36, 2.576, 13.744], [8.178, 9.39, 12.294], [7.257, 9.397, 10.974], [1.772, 0.916, 11.943], [7.286, 8.563, 7.999], [1.901, 3.538, 7.649], [2.437, 2.373, 11.645], [8.0, -0.0, 10.049], [2.037, 4.282, 9.078], [9.46, 10.287, 9.429], [2.656, 9.772, 9.852], [4.008, 9.13, 7.488], [3.597, 4.72, 9.153], [6.119, 5.39, 7.841], [0.86, 5.498, 8.909], [5.726, 9.994, 11.038], [9.464, 1.259, 17.566], [3.455, 10.267, 8.484], [7.239, 4.043, 12.736], [1.502, 10.188, 10.94], [6.698, 5.622, 6.289], [3.082, 10.198, 5.327], [0.182, 0.311, 10.27], [2.336, 0.606, 7.66], [7.447, 8.953, 15.161], [7.866, 4.524, 5.942], [2.178, 3.192, 13.035], [9.377, 0.523, 6.495], [7.292, 7.122, 5.933], [1.704, 3.716, 6.046], [3.676, 7.601, 5.193], [1.979, 0.696, 6.065], [0.962, 8.872, 11.77], [3.39, 6.288, 11.765], [3.804, 6.419, 7.373], [4.608, 0.813, 9.007], [5.32, 2.95, 15.348], [6.309, 2.026, 11.181], [8.884, 2.026, 6.043], [8.414, 7.812, 8.91], [9.402, 3.874, 7.952], [4.685, 5.792, 8.564], [0.396, 0.261, 5.918], [1.859, 3.254, 10.358], [10.038, 3.844, 12.579], [2.661, 4.949, 5.483], [9.754, 5.168, 8.857], [0.123, 4.007, 5.685], [8.773, 6.161, 12.575], [5.934, 3.152, 12.318], [4.953, 4.237, 11.596], [7.583, 7.901, 10.329], [7.172, 8.71, 6.366], [7.351, 5.604, 13.152], [3.918, 1.777, 11.311], [8.358, 9.813, 5.997], [4.127, 9.036, 5.872], [3.829, 6.07, 5.79], [2.122, 2.226, 5.489], [4.895, 5.848, 11.452], [5.152, 0.996, 10.592], [5.762, 9.239, 5.7], [9.738, 8.717, 9.096], [9.191, 8.988, 18.171], [7.532, 2.62, 17.9], [3.908, 1.224, 19.972], [3.946, 8.84, 22.116], [0.445, 4.958, 23.595], [2.194, 1.003, 23.219], [3.868, 7.887, 18.04], [7.442, 3.596, 22.126], [5.784, 5.056, 19.541], [2.195, 6.255, 23.224], [9.185, 5.006, 21.644], [7.447, 7.404, 23.65], [9.182, -0.245, 21.632], [0.444, 7.401, 23.646], [3.96, 2.326, 16.088], [0.444, 3.592, 22.121], [7.528, 3.783, 19.91], [0.417, 7.581, 13.838], [5.683, 3.452, 18.254], [5.697, 7.725, 21.835], [5.721, 8.737, 18.286], [2.193, 5.005, 21.64], [2.055, 6.946, 18.212], [9.809, 6.741, 15.385], [7.442, 2.151, 23.648], [7.444, 8.842, 22.116], [9.191, 2.479, 21.832], [9.158, 5.171, 19.512], [9.193, 7.725, 21.832], [0.443, 8.841, 22.117], [7.439, -0.291, 23.59], [0.395, 3.853, 20.002], [7.527, 7.781, 18.412], [0.574, 9.086, 19.823], [9.19, 1.005, 23.218], [5.692, 2.479, 21.834], [2.21, -0.017, 19.56], [5.696, 5.008, 21.642], [7.312, 7.852, 16.36], [9.244, 3.765, 17.959], [0.468, 2.642, 18.408], [3.425, 8.806, 12.702], [3.946, -0.294, 23.589], [2.196, 2.476, 21.829], [0.444, 2.149, 23.641], [9.154, -0.037, 19.469], [5.691, -0.244, 21.63], [3.945, 7.4, 23.646], [4.713, 0.694, 17.746], [2.194, 7.726, 21.832], [7.477, 6.367, 19.879], [5.696, 6.255, 23.228], [7.478, 9.18, 20.022], [3.861, 2.597, 18.419], [5.692, 1.002, 23.219], [6.718, 2.495, 16.087], [3.917, 3.941, 20.019], [0.436, -0.292, 23.588], [5.547, -0.112, 19.467], [2.663, 9.513, 17.75], [2.223, 5.375, 19.523], [0.384, 7.862, 16.509], [3.835, 9.091, 19.961], [0.347, 1.154, 19.769], [7.441, 4.959, 23.606], [9.193, 6.256, 23.228], [3.941, 2.148, 23.648], [3.944, 3.592, 22.122], [2.191, -0.247, 21.636], [2.146, 3.94, 18.11], [3.944, 4.958, 23.598], [4.159, 6.322, 19.337], [8.71, 8.209, 14.413], [8.11, -0.15, 15.638], [7.52, 5.833, 14.76], [2.089, 7.335, 12.697], [9.23, 6.476, 17.832], [9.805, 8.948, 13.02], [7.333, 1.027, 19.108], [0.605, 3.612, 13.968], [10.102, 2.445, 15.048], [6.39, 5.923, 17.717], [0.361, 5.091, 14.946], [4.213, 8.481, 14.307], [0.26, 7.685, 18.338], [9.934, 0.706, 15.624], [1.21, 0.432, 16.003], [10.171, -0.072, 13.866], [2.151, 1.459, 18.052], [3.122, 0.468, 16.518], [2.937, 7.043, 14.329], [5.212, 4.591, 15.499], [0.808, 6.036, 11.805], [6.002, 6.162, 15.988], [0.331, 6.349, 19.77], [3.674, 9.931, 15.219], [4.6, 7.354, 16.178]]}, "run_times": ["melt and quench of 2 cells with the learned potential PET-MAD, 64 runs (169 atoms): 2,321 to 8,262 s each on 4 vCPUs (AMD EPYC, Intel Xeon).", "r²SCAN relaxation, 128 runs (169 atoms): 108 to 1,834 s each on 16 vCPUs (AMD EPYC, Intel Xeon).", "HSE06 single point, 4 runs (169 atoms): 456 to 996 s each on 16 vCPUs (AMD EPYC, Intel Xeon)."]}